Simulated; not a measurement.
{"formula": "Rb2CoCl4", "space_group": "Pnma", "property": "electronic permittivity and Born charges", "method": {"name": "HSE06 perturbation theory, with the ions held, on the structure from r²SCAN+U+rVV10 (U = 2.3 eV on Co), in its magnetic order and averaged over that order's domains", "program": "dft", "known_error": "In our tests of HSE06 on 15 magnetic insulators, beside four in which it gave no value or didn't finish, the electronic permittivity was typically 6% from the measured one, and no crystal's mean error was much over 10%, except in two compounds of Eu, whose values were 20 and 51% too high."}, "notes": ["The indices and the reflectance, at normal incidence, hold well below the gap and above the vibrations, and the polarisability is by Clausius and Mossotti's relation. A single permittivity is a mean over directions, and the single index and the reflectance follow from the mean electronic permittivity. The principal indices are listed lowest first, and the birefringence is their spread.", "Tensors have x along a and y in the plane of a and b, and a Born tensor is that of the atom at its site's listed position, with a row for each direction of the field. An element's sites are numbered in the structure's order.", "The structure's stability wasn't tested in HSE06.", "The remaining notes are on the crystal's structure and ground state.", "In our tests on five chlorides and bromides, the gap in r²SCAN with a U was up to 1.5 eV too narrow.", "r²SCAN+U+rVV10 can choose the wrong magnetic order, or give one to a crystal that really has none."], "caution": "The crystal's structure or ground state is in some doubt; see the notes after the results.", "values": {"electronic_permittivity": 2.57, "refractive_index": 1.6, "principal_refractive_indices": [1.591, 1.605, 1.615], "birefringence": 0.023, "reflectance_below_the_gap": 0.054, "electronic_polarisability_Å3_per_formula_unit": 16.8, "electronic_permittivity_tensor": [[2.61, 0, 0], [0, 2.58, 0], [0, 0, 2.53]], "born_charges_e": [{"site": "Rb1", "mean": 1.27, "tensor": [[1.28, 0, 0.01], [0, 1.22, 0], [-0.01, 0, 1.32]]}, {"site": "Rb2", "mean": 1.25, "tensor": [[1.38, 0, -0.01], [0, 1.23, 0], [0, 0, 1.16]]}, {"site": "Co", "mean": 1.68, "tensor": [[1.77, 0, 0.03], [0, 1.7, 0], [0.05, 0, 1.56]]}, {"site": "Cl1", "mean": -1.06, "tensor": [[-0.94, 0, -0.21], [0, -0.83, 0], [-0.21, 0, -1.4]]}, {"site": "Cl2", "mean": -1.05, "tensor": [[-1.55, 0, -0.01], [0, -0.78, 0], [-0.02, 0, -0.81]]}, {"site": "Cl3", "mean": -1.05, "tensor": [[-0.97, -0.15, 0.13], [-0.21, -1.27, 0.28], [0.09, 0.26, -0.92]]}]}, "structure": {"cell": {"a": 9.249, "b": 7.089, "c": 12.511}, "sites": [["Rb", "4c", 0.019, 0.25, 0.1742], ["Rb", "4c", 0.3724, 0.25, 0.9132], ["Co", "4c", 0.2747, 0.25, 0.5755], ["Cl", "4c", 0.1839, 0.25, 0.4068], ["Cl", "4c", 0.5186, 0.25, 0.5914], ["Cl", "8d", 0.1767, -0.0064, 0.6539]], "relaxed_in": "r²SCAN+U+rVV10 (U = 2.3 eV on Co)", "starting_structure": "a measured one from the Crystallography Open Database"}, "ground_state": {"method": "r²SCAN+U+rVV10", "program": "dft", "energy_above_hull_meV_per_atom": 1, "magnetic_order": "ferrimagnetic", "kind_of_order_is_decided_in_this_method": false}, "notes_on_the_results": {"notes": ["The remaining notes are on the crystal's structure and ground state.", "An atom of Co has a shortest bond of 2.26 Å, against 2.08 in the starting structure.", "The magnetic order is undecided, since the lowest states are too close to rank with confidence.", "The gap depends on the order: in r²SCAN+U+rVV10 and on the same k-points, another state, with opposed spins and no net moment, has a gap that is 0.07 eV wider."]}, "run_times": {"this_property": ["HSE06 single point (28 atoms, 4 k-points, spin-polarised): 8.2 min on 16 vCPUs (Intel Xeon).", "HSE06 DFPT permittivity and Born charges with their ground state (28 atoms, 4 k-points, further k-points of its own for the field's response, spin-polarised): 22 min on 32 vCPUs (Intel Xeon).", "Together these used 14 vCPU-hours."]}}